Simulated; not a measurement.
{"formula": "Rb2BiF6", "space_group": "P2_1/c", "property": "refractive index and optical absorption", "method": {"name": "r²SCAN by independent particles, moved to HSE06's gap, without excitons, local fields, phonons or spin–orbit coupling", "program": "dft", "known_error": "We have no test on magnets, and in our tests on 54 other crystals with direct gaps over 1.2 eV, it missed the refractive index measured below the gap by 3% on average."}, "notes": ["The onsets share the error of HSE06's gap. We have no test on such magnets, and in our tests on 44 magnetic insulators of 3d metals HSE06 missed the measured gap by 0.7 eV on average.", "The remaining notes are on the crystal's structure and ground state.", "r²SCAN can choose the wrong magnetic order, or give one to a crystal that really has none."], "caution": "Some of these results are doubtful; see the notes after them.", "values": {"refractive_index_at_long_wavelengths": 1.56, "electronic_permittivity": 2.43, "refractive_index_at_589_nm": 1.51, "refractive_index_at_589_nm_by_polarisation": {"at 27° from c": 1.49, "along b": 1.52, "at 55° from a": 1.53}, "birefringence_at_long_wavelengths": 0.011, "birefringence_at_589_nm": 0.043, "abbe_number": null, "onset_of_direct_absorption_at_1_per_μm_eV": 1.59, "onset_above_band_gap_eV": 0.08, "onset_of_direct_absorption_at_10_per_μm_eV": 1.63, "direct_absorption_at_589_nm_per_μm": 0, "efficiency_of_an_ideal_solar_cell_0.5_μm_thick_by_direct_absorption_percent": 4.2}, "structure": {"cell": {"a": 6.306, "b": 8.071, "c": 8.171, "beta": 118.14}, "sites": [["Rb", "4e", 0.3169, 0.0643, 0.6791], ["Bi", "2a", 0, 0, 0], ["F", "4e", 0.1272, 0.0415, 0.2892], ["F", "4e", 0.1905, 0.7293, 0.5644], ["F", "4e", 0.3172, 0.1208, 0.0264]], "relaxed_in": "r²SCAN", "starting_structure": "a calculated one from the Alexandria database"}, "ground_state": {"method": "r²SCAN", "program": "dft", "energy_above_hull_meV_per_atom": 64, "magnetic_order": "antiferromagnetic"}, "notes_on_the_results": {"notes": ["Every transition is moved up by 0.90 eV, which makes the least direct gap 1.54 eV, as in HSE06. The band gap in HSE06 is 1.51 eV, and without phonons nothing is absorbed between the two.", "The transition across r²SCAN's least direct gap is forbidden or nearly so: its Kane energy 2|p|²/m is under 0.01 eV. No transition at that point up to 3.0 eV higher has a mean Kane energy of 1 eV. But absorption is strong just above that gap, so the transition across the least direct gap doesn't describe the edge.", "The polarisations' onsets lie close together: their spread, from where one reaches 1 per μm to where all do, is 0.01 eV.", "Up to 9 eV, the mean ε₂, smoothed by 0.1 eV, has 5 peaks, of which the lowest in energy and the most prominent are 0.85 at 1.6 eV, 1.4 at 4.5 eV, 4.7 at 6.2 eV and 1.5 at 7.1 eV.", "The mean index rises by 0.0912 from 656 to 486 nm, for an Abbe number of 5.6, which doesn't count, since the crystal absorbs at or near those wavelengths.", "The mean indices, the absorption, its onsets and the efficiency are from n and k averaged over the three principal polarisations, whose permittivities are the eigenvalues of the complex tensor. The electronic permittivity is the mean of those eigenvalues in the static limit, and so needn't be the mean index squared.", "Sunlight (AM1.5G) offers 28.8 mA/cm² above the band gap of 1.51 eV, of which a film 500 nm thick on a mirror, with no reflection at its front, absorbs 4.0. With only the radiative loss of a perfect absorber with that gap, a film's efficiency would be 4.2%. That is as uncertain as the absorption near the edge.", "At photon energies where a polarisation has a negative ε₁ and an ε₂ under 0.05, it reflects light and hardly absorbs it, so its k counts as zero in the absorption, the onsets and the efficiency.", "The shift exceeds the gap that it corrects, so the strength of the absorption near the edge is uncertain. Where that absorption is strong, the index is uncertain too, even at long wavelengths. In a magnet one shift for all transitions is crude, and those within an ion's own shell, which colour many such crystals, are missing. If p, d or f levels of Bi form a band edge, spin–orbit coupling mixes them, which can brighten a weak or forbidden transition, though not one that parity forbids.", "The remaining notes are on the crystal's structure and ground state.", "Each spin is spread over several atoms or lies between them. The spin density's absolute value adds up to 1.11 μB per formula unit, and the moments within atomic spheres, without their signs, to 0.87. The state that counts as parallel spins has a net moment of 1.00 μB per formula unit.", "The ground state's band edges weren't searched for again with spin–orbit coupling, so its gap with that may be too wide.", "Where a spin is spread over several atoms, as here, the gap in r²SCAN was typically about half of HSE06's in our tests.", "By the formula's charges, its Bi has a partly filled s shell, so in the real crystal those ions may split into two valences, and have no moments. In our tests the lowest forms of BaBiO₃, SrBiO₃ and BiO₂ had two Bi sites and no moments."]}, "run_times": {"this_property": ["HSE06 single point with band energies (36 atoms, 12 k-points, bands at 7 k-points, spin-polarised): 3.3 min on 32 vCPUs (Intel Xeon).", "r²SCAN single point with independent-particle optics (36 atoms, 60 k-points, 140 empty bands, k·p interpolation between the k-points, spin-polarised): 81 min on 16 vCPUs (Intel Xeon).", "r²SCAN single point with independent-particle optics (36 atoms, 60 k-points, 1 k-point for the optics, 50 empty bands, spin-polarised): 12 min on 4 vCPUs (Intel Xeon).", "Together these used 24 vCPU-hours."]}}